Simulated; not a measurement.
{"formula": "YNi3B2", "space_group": "P6/mmm", "property": "optical response and colour of a metal", "method": {"name": "r²SCAN", "program": "dft", "known_error": "In our tests on 21 metals, its reflectance near 633 nm missed the measured one by 4 percentage points in the median, but by 19 to 28 in copper, TiN and AuAl₂, and in an earlier test by 38 in VN."}, "notes": ["The spectrum is that of independent particles, without local fields or spin–orbit coupling. The free electrons' damping isn't calculated, but taken as 0.1 eV. The transitions between bands are smeared by 0.1 eV, and their lifetimes, which would smooth peaks and dips, are left out.", "A reflectance is a flat surface's at normal incidence, and the colour is that of its mirror reflection in daylight. They and ε are means over polarisations. The film is free-standing and has that mean ε, and the sunlight is AM1.5G. The sphere is far smaller than the wavelength, and a value for a range is a mean over photon energy.", "The lowest plasmon is taken as the first energy at which ε₁ rises through zero with an ε₂ under 2, or under 5 if that zero is sharp. The strongest peak of energy loss can lie far higher. Over 8 eV ε₁ often grazes zero, so the plasmon can be many eV wide, and another zero could have counted. Its energy hasn't been tested against measurement."], "values": {"unscreened_plasma_energy_of_free_electrons_eV": 5.26, "least_unscreened_plasma_energy_over_polarisations_eV": 4.48, "polarisation_of_plasmon_and_onset": "along c", "lowest_plasmon_eV": 13.54, "interband_onset_eV": null, "reflectance_percent": {"450 nm": 37, "550 nm": 52, "633 nm": 59, "650 nm": 59}, "permittivity_at_633_nm": {"ε1": -4.7, "ε2": 13}, "interband_ε2": {"0.5 eV": 61, "0.75 eV": 29, "1 eV": 18, "1.25 eV": 23, "1.5 eV": 18, "2 eV": 12, "3 eV": 9.2, "5 eV": 8.5}, "plasmonic_quality_−ε1/ε2_at_633_nm": 0.36, "colour_CIELAB": {"L*": 77, "a*": 0, "b*": 16, "C*": 16}, "sunlight_absorbed_by_an_opaque_piece_percent": 42, "daylight_through_a_10_nm_film_percent": 38, "width_of_hyperbolic_range_eV": 0.0, "absorption_of_a_small_sphere_in_water_um2_per_um3": {"400 to 700 nm": 21, "700 to 1350 nm": 6.8}, "mean_interband_ε2_from_800_to_2500_nm": 27}, "structure": {"cell": {"a": 4.95, "c": 3.117}, "sites": [["Y", "1a", 0, 0, 0], ["Ni", "3g", 0.5, 0, 0.5], ["B", "2c", "1/3", "2/3", 0]], "relaxed_in": "r²SCAN", "starting_structure": "a calculated one from the Alexandria database"}, "ground_state": {"method": "r²SCAN", "program": "dft", "energy_above_hull_meV_per_atom": 73, "magnetic_order": "none"}, "notes_on_the_results": {"notes": ["The free electrons' plasma energy is 5.26 eV (4.5 across c and 6.5 along c). The plasmon is given for light polarised along c, where the crystal conducts best. That polarisation's ε₁ first rises through zero at 3.33 eV, but with an ε₂ of 8.2 that is too damped to count as a plasmon. The lowest zero that is sharp, or has little loss, is the plasmon at 13.54 eV.", "Up to 8 eV, the mean ε₂ of the transitions between bands has local peaks of 26 at 1.3 eV and 8.7 at 6.0 eV. For light polarised along c, the ε₂ of the transitions between bands is already over 1 at 0.3 eV, the lowest energy that is looked at, so no onset is given. A clear window, in which it stays under 1 just above the plasmon, is looked for only where the plasmon lies under 5 eV.", "At 633 nm, by axis, ε is 0.40 + 15i across c and −15 + 8.4i along c. Depending on the polarisation, it reflects 49% across c and 79% along c, a contrast of 30 points.", "Between 0.5 and 5 eV, a small sphere of it in water absorbs with its most prominent peak at 2.52 eV, where its cross-section for each volume is 29 μm² per μm³ and ε is −2.5 + 6.7i for the polarisation that absorbs most. By 5 eV that cross-section has risen further, to 56. The sphere's plasmon needs ε₁ near −3.5 and a small ε₂.", "From 5.16 eV to 7.05 eV, ε₁ is negative for one polarisation and positive for another, and that is the widest of several such stretches. But to count as hyperbolic it has to be larger in size than ε₂ in both, and no such range is 0.05 eV wide. Within that stretch it comes nearest at 5.99 eV, where ε is 2.7 + 8.7i across c and −2.6 + 8.6i along c."]}, "run_times": {"this_property": ["r²SCAN single point with independent-particle optics (6 atoms, 1,134 k-points, 81 bands, k·p interpolation between the k-points): 37 s on 4 vCPUs (AMD EPYC)."]}}